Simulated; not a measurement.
{"material": "GaN with Mg on 8.33% of the cation sites and Ti on 8.33% of the cation sites, as a (0001) film at -2% biaxial strain", "series": ["GaN with 4 Mg on cation sites and 4 Ti on cation sites, in a cell of 48 formula units, as a film: the strain changes", "GaN with 4 X on cation sites and 4 Ti on cation sites, in a cell of 48 formula units, as a film at -2% strain: the element X changes", "GaN with 4 Mg on cation sites and 4 X on cation sites, in a cell of 48 formula units, as a film at -2% strain: the element X changes", "GaN with n Mg on cation sites and n Ti on cation sites, in a cell of 48 formula units, as a film at -2% strain: the number n changes"], "method": "Plane-wave PAW DFT in our DFT code, with static nuclei, in a neutral periodic cell of 48 formula units, Ga40Mg4Ti4N48. Structures were searched with the learned potential PET-MAD, which also proposed the steps, and relaxed on r²SCAN+rVV10's forces at the k-point (¼, ¼, ¼). Values in r²SCAN, PBEsol and LDA are each relaxed again in that functional, on its own lattice, and HSE06's are single points on the r²SCAN+rVV10 structures. Energies, gaps and charges are taken on four k-points that include Γ, after a search for lower electronic states, which also tries spin in the main method, and in the others if the gap is narrow. A gap is between the last filled and the first empty level there, a defect's included. The smooth cutoff is centred at 570 eV, or 510 eV in HSE06. The film is a bulk cell with no surfaces, whose plane is held at this strain from the same composition's stress-free wurtzite phase (positive is tensile). Its height is free. The cations are in one fixed quasi-random arrangement. Coordinations are Hoppe's effective ones, with their weighted bond lengths. The dopants' and vacancies' sites aren't searched again in the reversed state, so it can differ in energy. Uniform reversal is a climbing elastic band on which the columns of atoms along c are held in step. The atoms are otherwise free. A barrier is its top over the starting state. That top wasn't tested for a second unstable direction, so a lower way may lie beside it. The polarisation is half the charge that a reversal moves along c, by Berry phases. Those phases, and the images' and the reversed state's energies, are at (¼, ¼, ¼). The steepest slope is the field along c at which the band's own path would run downhill throughout. Nothing is relaxed in a field, so it only estimates the intrinsic coercive field. Real films switch by nuclei and moving walls, at lower fields. The free path holds no atoms, and its barrier depends on the cell's size. It was searched with PET-MAD, on which its way between the saddles rests. The other methods have only the saddle that is highest in the main one.", "known_errors": ["The checks against measurements give mean differences, for r²SCAN+rVV10 unless another method is named. Our marks were set beforehand. A value's is in brackets, and changes between compositions or stresses have to be within 50% of their size, with 80% going the right way.", "The polarisation, against the remanent one of AlScN, AlBN, AlYN, AlGdN, GaScN and ZnMgO films: 7% off on 15 values (mark 10%); the changes are 37% off; 6 of 6 go the right way. This met our marks.", "The steepest slope of a uniform reversal's energy against its polarisation, in stress-free cells, against alloy films' coercive fields: 4.0 times as large on 9 values (mark 50%). This missed our marks. In clamped AlScN it's 6 times. Films switch by nuclei and moving walls.", "That slope's relative changes, against those of coercive fields: the changes are 39% off; 12 of 14 go the right way. This met our marks.", "Barriers have no measured values. Other dopants weren't checked, nor the effects of vacancies.", "VASP's r²SCAN+rVV10 differs by 1% on 6 barriers (of 228 meV per formula unit on average).", "In undoped crystals, on 24 barriers (of 409 meV per formula unit on average), the differences from the RPA are 3% for r²SCAN+rVV10, 4% for r²SCAN, 8% for PBEsol, 4% for LDA and 2% for HSE06.", "The free path is searched twice, the second time harder, and the lower sound one is kept. ", "Our DFT code warns that the Berry phases' mesh is coarse, but 2×2×4 k-points changed 7 polarisations by 0.2% at most.", "Another quasi-random arrangement of the dopants changed 12 uniform barriers by 4% on average, and 19 meV per formula unit at most."], "starting_state": {"r²SCAN+rVV10": {"a_A": 3.14, "c_A": 5.237, "c_over_a": 1.668, "mean_u": 0.373, "least_and_most_buckling_of_a_column_A": [0.62, 0.71], "volume_per_cation_site_A3": 22.36, "by_element": {"Ga": {"coordination": 4.0, "bond_A": 1.927, "bader_charge_e": 1.67}, "Mg": {"coordination": 4.0, "bond_A": 2.02, "bader_charge_e": 1.69}, "Ti": {"coordination": 4.0, "bond_A": 1.913, "bader_charge_e": 2.04}, "N": {"coordination": 3.9, "bond_A": 1.932, "bader_charge_e": -1.7}}, "mean_stress_in_the_plane_GPa": -8.7}, "gap_eV": {"r²SCAN+rVV10": 1.97, "HSE06": 2.86}}, "uniform_reversal": {"by the layered hexagonal structure": {"motion": "Each buckled layer flattens, and buckles the other way.", "barrier_meV_per_formula_unit": {"r²SCAN+rVV10": 574.2, "r²SCAN": 563.0, "PBEsol": 545.7, "LDA": 573.0, "HSE06": 571.7}, "polarisation_uC_per_cm2": {"r²SCAN+rVV10": 139.5, "r²SCAN": 138.7, "PBEsol": 139.2, "LDA": 142.1}, "steepest_slope_as_a_field_there_and_back_MV_per_cm": {"r²SCAN+rVV10": [44.5, 42.5], "r²SCAN": [44.1, 42.1], "PBEsol": [42.4, 40.1], "LDA": [44.9, 42.4]}, "reversed_state's_energy_meV_per_formula_unit": {"r²SCAN+rVV10": 3.3, "r²SCAN": 3.3, "PBEsol": 3.2, "LDA": 3.2}, "r²SCAN+rVV10": {"anions'_mean_travel_against_the_cations_A": 1.33, "effective_charge_of_an_anion_over_that_travel_e": -2.93, "images": {"charge_switched_uC_per_cm2": [0.0, 1.7, 8.7, 28.2, 55.3, 93.2, 138.5, 185.4, 223.8, 252.4, 271.1, 277.5, 279.0], "energy_meV_per_formula_unit": [0.0, 3.8, 26.3, 120.2, 287.5, 484.4, 574.5, 480.9, 286.8, 118.7, 31.7, 7.3, 3.3], "largest_force_left_eV_per_A": 0.06}}, "top": {"r²SCAN+rVV10": {"a_A": 3.14, "c_A": 5.14, "c_over_a": 1.637, "mean_u": 0.4995, "least_and_most_buckling_of_a_column_A": [0.0, 0.01], "volume_per_cation_site_A3": 21.94, "by_element": {"Ga": {"coordination": 3.1, "bond_A": 1.822, "bader_charge_e": 1.69}, "Mg": {"coordination": 3.4, "bond_A": 1.933, "bader_charge_e": 1.7}, "Ti": {"coordination": 3.5, "bond_A": 1.861, "bader_charge_e": 2.04}, "N": {"coordination": 3.1, "bond_A": 1.835, "bader_charge_e": -1.72}}, "mean_stress_in_the_plane_GPa": -30.3}, "gap_eV": {"r²SCAN+rVV10": 2.27, "HSE06": 3.17}}}}, "lowest_free_path_found": {"search": "PET-MAD relaxed 10 paths, towards 1 reversed state. The one that was kept, by its r²SCAN+rVV10 top, began as the route by the layered hexagonal structure, taken by single columns. It has 21 high summits in PET-MAD, of which r²SCAN+rVV10 refined 1.", "barrier_meV_per_formula_unit": {"r²SCAN+rVV10": 114.4, "r²SCAN": 107.9, "PBEsol": 106.6, "LDA": 113.9, "HSE06": 104.9}, "r²SCAN+rVV10": {"barrier_eV_per_cell": 5.49, "barrier_over_the_lowest_uniform_one": 0.2, "columns_at_the_top": {"under a fifth of the way": 13, "on their way": 1, "over four fifths of the way": 10}}, "top": {"r²SCAN+rVV10": {"a_A": 3.14, "c_A": 5.347, "c_over_a": 1.703, "mean_u": 0.4814, "least_and_most_buckling_of_a_column_A": [-0.77, 0.74], "volume_per_cation_site_A3": 22.83, "by_element": {"Ga": {"coordination": 3.9, "bond_A": 1.919, "bader_charge_e": 1.67}, "Mg": {"coordination": 3.9, "bond_A": 2.013, "bader_charge_e": 1.69}, "Ti": {"coordination": 4.0, "bond_A": 1.909, "bader_charge_e": 2.04}, "N": {"coordination": 3.9, "bond_A": 1.924, "bader_charge_e": -1.7}}, "mean_stress_in_the_plane_GPa": -10.2}, "gap_eV": {"r²SCAN+rVV10": 2.24, "HSE06": 3.16}}}, "changes": {"from": "GaN with Mg on 8.33% of the cation sites and Ti on 8.33% of the cation sites, as a (0001) film at 0% biaxial strain", "the barrier to uniform reversal by the layered hexagonal structure, in meV per formula unit": {"r²SCAN+rVV10": 118.2, "r²SCAN": 108.6, "PBEsol": 113.6, "LDA": 122.2, "HSE06": 110.5, "methods_agree_on_the_sign": "yes"}, "the barrier on the lowest free path found, in meV per formula unit": {"r²SCAN+rVV10": 10.6, "r²SCAN": 9.7, "PBEsol": 9.7, "LDA": 10.6, "HSE06": 9.0, "methods_agree_on_the_sign": "yes"}, "the polarisation that reverses by the layered hexagonal structure, in μC/cm²": {"r²SCAN+rVV10": 8.6, "r²SCAN": 8.3, "PBEsol": 8.6, "LDA": 8.9, "methods_agree_on_the_sign": "yes"}}, "r²SCAN+rVV10_structure_at_the_top_by_the_layered_hexagonal_structure": {"cell_A": [[9.42, 0.0, 0.0], [0.0, 10.877, 0.0], [0.0, 0.0, 10.279]], "fractional_positions": {"Ga": "0.0072 0.0001 0.9762; 0.1710 0.2454 0.9791; 0.0015 0.1642 0.2185; 0.1721 0.4166 0.2174; 0.9930 0.9995 0.4647; 0.1639 0.2523 0.4620; 0.9989 0.1663 0.7220; 0.1608 0.4100 0.7187; 0.0027 0.4999 0.9769; 0.1618 0.7566 0.9367; 0.0056 0.6699 0.2255; 0.1684 0.9152 0.2516; 0.9960 0.4991 0.4566; 0.1673 0.7449 0.4944; 0.9976 0.6645 0.7110; 0.1620 0.9218 0.6886; 0.3341 0.9983 0.9752; 0.4929 0.2503 0.9400; 0.3380 0.1682 0.2522; 0.4930 0.4142 0.2069; 0.5056 0.2527 0.4983; 0.3309 0.1612 0.6912; 0.3291 0.4968 0.9262; 0.5049 0.7526 0.9435; 0.5006 0.9193 0.2393; 0.5022 0.7463 0.4871; 0.5038 0.9210 0.7022; 0.8358 0.2548 0.9693; 0.6590 0.1668 0.1859; 0.6695 0.0020 0.4673; 0.8297 0.2468 0.4679; 0.6681 0.1624 0.7485; 0.8357 0.4160 0.7177; 0.6676 0.5018 0.9495; 0.8358 0.7449 0.9778; 0.8336 0.9204 0.1897; 0.6691 0.4999 0.4826; 0.8323 0.7540 0.4615; 0.6749 0.6716 0.7133; 0.8362 0.9174 0.7537", "Mg": "0.3356 0.9988 0.4650; 0.5028 0.4156 0.7268; 0.3338 0.6731 0.7452; 0.6614 0.9985 0.9731", "Ti": "0.3329 0.6676 0.1767; 0.3318 0.5037 0.5093; 0.8311 0.4137 0.2177; 0.6637 0.6669 0.2219", "N": "0.0018 0.9972 0.2211; 0.1682 0.2506 0.2263; 0.9980 0.1672 0.4588; 0.1656 0.4207 0.4680; 0.9975 0.0024 0.7193; 0.1656 0.2457 0.7143; 0.9998 0.1679 0.9812; 0.1669 0.4135 0.9669; 0.0031 0.5001 0.2224; 0.1732 0.7503 0.2160; 0.9980 0.6662 0.4578; 0.1577 0.9109 0.4684; 0.9988 0.4987 0.7107; 0.1589 0.7545 0.7150; 0.0053 0.6649 0.9778; 0.1691 0.9168 0.9716; 0.3322 0.0020 0.2374; 0.4996 0.2520 0.2212; 0.3347 0.1762 0.4720; 0.4996 0.4215 0.4814; 0.3331 0.9951 0.7030; 0.5002 0.2409 0.7169; 0.3345 0.1639 0.9710; 0.4987 0.4196 0.9512; 0.3334 0.5051 0.2239; 0.4955 0.7499 0.2225; 0.3340 0.6649 0.4590; 0.5100 0.9101 0.4584; 0.3237 0.5003 0.7103; 0.5090 0.7518 0.7085; 0.3317 0.6649 0.9612; 0.4917 0.9095 0.9824; 0.6667 0.0011 0.2076; 0.8313 0.2469 0.2100; 0.6652 0.1669 0.4671; 0.8297 0.4138 0.4375; 0.6698 0.9977 0.7317; 0.8327 0.2519 0.7272; 0.6657 0.1763 0.9662; 0.8321 0.4221 0.9975; 0.6607 0.4972 0.2165; 0.8352 0.7515 0.2133; 0.6684 0.6636 0.4393; 0.8308 0.9163 0.4727; 0.6762 0.5061 0.7160; 0.8376 0.7520 0.7258; 0.6635 0.6650 0.9954; 0.8411 0.9127 0.9697"}}, "run_times": ["one route's r²SCAN+rVV10 relaxations and elastic bands in our DFT code, with starts and steps from PET-MAD (96 atoms): 831 s on 8 vCPUs (AMD EPYC 9755).", "a search for paths with PET-MAD, and its r²SCAN+rVV10 saddles in our DFT code, 2 runs (96 atoms): 1,941 to 6,256 s each on 16 vCPUs (AMD EPYC 9755, Intel Xeon 6975P-C).", "r²SCAN+rVV10 single points in our DFT code, with a search for lower electronic states and Bader charges (96 atoms): 690 s on 8 vCPUs (AMD EPYC 9755).", "the phases, bands and saddle relaxed again in r²SCAN, in our DFT code, with steps from PET-MAD (96 atoms): 1,020 s on 8 vCPUs (AMD EPYC 9755).", "r²SCAN single points in our DFT code, with a search for lower electronic states (96 atoms): 317 s on 8 vCPUs (AMD EPYC 9755).", "the phases, bands and saddle relaxed again in PBEsol, in our DFT code, with steps from PET-MAD (96 atoms): 409 s on 8 vCPUs (AMD EPYC 9755).", "PBEsol single points in our DFT code, with a search for lower electronic states (96 atoms): 93 s on 8 vCPUs (AMD EPYC 9755).", "the phases, bands and saddle relaxed again in LDA, in our DFT code, with steps from PET-MAD (96 atoms): 779 s on 8 vCPUs (AMD EPYC 9755).", "LDA single points in our DFT code, with a search for lower electronic states (96 atoms): 86 s on 8 vCPUs (AMD EPYC 9755).", "HSE06 single points in our DFT code, with a search for lower electronic states (96 atoms): 32 s on one H100.", "r²SCAN+rVV10 single points in our DFT code, with a search for lower electronic states and Berry phases (96 atoms): 612 s on 8 vCPUs (AMD EPYC 9755).", "r²SCAN single points in our DFT code, with a search for lower electronic states and Berry phases (96 atoms): 823 s on 8 vCPUs (AMD EPYC 9755).", "PBEsol single points in our DFT code, with a search for lower electronic states and Berry phases (96 atoms): 182 s on 8 vCPUs (AMD EPYC 9755).", "LDA single points in our DFT code, with a search for lower electronic states and Berry phases (96 atoms): 160 s on 8 vCPUs (AMD EPYC 9755)."]}